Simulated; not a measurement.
{"step": "CH3* + O* → CH2* + OH*", "face": "Co(0001)", "about": "Part of a network of reactions for the thermal atomic layer deposition of Co on itself. The slab was cut from the crystal at rev-vdW-DF2's lattice (a = 2.478, c = 4.003 Å), and is 6.0 Å thick, with its lowest 50% of atoms held. It's a magnet in rev-vdW-DF2, with up to 1.7 μB on an atom, and the learned potentials that proposed its structures take no spin. In rev-vdW-DF2's tests of this slab with Cl, CO and an adatom, a finer k-mesh than the energies' moved an energy of adsorption by up to 0.02 eV (1.2%), a wider cell (where the site was the same) by 0.01 eV (0.7%), and more held layers by 0.02 eV (0.9%), where the percentages are of those energies' mean size. r²SCAN+rVV10 makes the clean slab a stronger magnet than rev-vdW-DF2 does (1.80 μB an atom against 1.67), and can stand apart on it: counted from CH₄ and H₂, it puts a C atom 0.67 eV higher, against at most 0.13 on the pure metals without spin.", "method": "Plane-wave PAW DFT in our DFT code. rev-vdW-DF2 made the structures and vibrations, from starts that learned potentials proposed, and r²SCAN+rVV10, optB88-vdW and RPBE are single points on those structures. optB88-vdW is close kin to rev-vdW-DF2, so their agreement shows little, and RPBE has no dispersion, so it binds large fragments too weakly. A star marks what is adsorbed. Each fragment is alone in its cell on a clean face, where a film that grows is crowded and rough. Energies are electronic, with no zero-point energy unless they say so. The slab is Co64, with its lowest 32 atoms held, in a cell of 0.85 nm² by 22.5 Å, with a dipole correction. Its k-mesh is 2×2 shifted for structures and 3×3 shifted for energies, which are extrapolated from a Gaussian smearing of 0.2 eV. Each energy had a search for lower electronic states. rev-vdW-DF2's also tested for a magnet, and the other methods have spin only where it found one. Wavenumbers are with the slab held still, so by the reduced mass the stretch of a bond to one of its atoms is too low, by up to about half where that atom is much the lighter. Reactants and products are each at their lowest found, and apart, from runs that aren't among those timed here. Atoms count as bonded within 1.22 times the sum of their covalent radii plus 0.1 Å, and hollows of different stacking aren't told apart.", "search": "The learned potential PET-MAD began 18 scans and 40 guesses with the bonds half made, and refined the lowest, which it also tried at 24 other places. Another learned potential climbed from 32 copies of the lowest tops. DFT tried 4 of the lowest paths, and a lower one may exist. Moves between sites and conformers are taken to be faster than the step. One calculator jumped between all these structures, which is the likely cause of any warning on its trajectory's energy.", "known_errors": ["Against 15 barriers of small molecules on Ru, Rh, Ir and NiAl, derived from measurements (three are those of functionals that match molecular beams, one of them RPBE), the mean absolute error was 0.41 eV (46% of the mean size) in rev-vdW-DF2, 0.50 (55%) in r²SCAN+rVV10, 0.35 (39%) in optB88-vdW and 0.16 (18%) in RPBE. On average rev-vdW-DF2 put the 7 from the gas 0.56 eV (77%) too low, the 5 splittings on the surface 0.29 eV (31%) too low and the 3 recombinations 0.28 eV (22%) too high. In rev-vdW-DF2, 29 differences between them of over 0.2 eV (0.87 on average) were 58% off, and 86% had the right sign. So rev-vdW-DF2 missed our pass mark (0.2 eV and 25%, with differences under 50% off and 85% right in sign). RPBE met it. Trends between faces are barely tested. No measured case had a halogen, a precursor or a large ligand, or was on Mo or a silicide.", "A random 162 steps were searched again on PET-MAD alone, about three times as hard and from another seed. In rev-vdW-DF2 its top was over 0.1 eV lower (about 14% of a typical barrier) in 24, and that much higher in 11. Only 10 of the lower ones were converged saddles that lead to the products, and those were at most 0.5 eV lower.", "As a test of the program alone, VASP made r²SCAN+rVV10 single points on the same structures for 1099 steps of smaller fragments without spin. Its barriers differed from our DFT code's by a mean 0.004 eV (0.6% of their mean size), and by at most 0.03."], "outcome": "The top is a saddle that was converged on DFT's forces, with a negative curvature along its mode. DFT relaxations from its two sides gave the structures before and after it. Those could stop at 0.05 eV/Å, so either may be a shelf and no true minimum.", "top_above_the_reactants_eV": {"rev-vdW-DF2": 1.27, "r²SCAN+rVV10": 1.2, "optB88-vdW": 1.34, "RPBE": 1.31, "range": "0.14 eV, 11% of their mean size (0.14 eV without RPBE)"}, "reaction_energy_eV": {"rev-vdW-DF2": 0.41, "r²SCAN+rVV10": 0.41, "optB88-vdW": 0.43, "RPBE": 0.46, "range": "0.05 eV, 12% of their mean size (0.02 eV without RPBE)", "signs": "agree"}, "rates": {"about": "By transition-state theory, at kT/h over the highest in free energy of the top and the two sides, with no tunnelling, diffusion or count of equivalent paths. Where two fragments meet, a constant is per site, and is to be multiplied by both coverages. The adsorbate's atoms vibrate harmonically on a rigid slab, with imaginary modes and those under 50 cm⁻¹ raised to that, which understates the entropy of what is loosely bound.", "°C": [200, 300, 400], "forward": {"rev-vdW-DF2_zero_point_change_to_the_top_eV": -0.14, "rev-vdW-DF2_prefactor_over_the_top_at_300_°C_per_s": "7.2e+12", "log10_rate_constant_per_s": {"rev-vdW-DF2": [0.8, 3.0, 4.5], "r²SCAN+rVV10": [1.5, 3.5, 5.0], "optB88-vdW": [0.1, 2.4, 4.0], "RPBE": [0.4, 2.6, 4.2], "range": [1.4, 1.1, 1.0], "range_without_RPBE": [1.4, 1.1, 1.0]}}, "backward": {"rev-vdW-DF2_zero_point_change_to_the_top_eV": -0.11, "rev-vdW-DF2_prefactor_over_the_top_at_300_°C_per_s": "4.9e+12", "log10_rate_constant_per_s": {"rev-vdW-DF2": [4.6, 6.1, 7.1], "r²SCAN+rVV10": [5.4, 6.6, 7.5], "optB88-vdW": [4.2, 5.7, 6.8], "RPBE": [4.8, 6.2, 7.2], "range": [1.2, 0.9, 0.7], "range_without_RPBE": [1.2, 0.9, 0.7]}}}, "in_rev-vdW-DF2": {"apart": {"CH3*": "C to 3 Co", "O*": "O to 3 Co", "CH2*": "C to 3 Co; H to 1 Co", "OH*": "O to 3 Co"}, "along_the_path": {"before": {"eV_against_the_top_on_the_structures_mesh": -1.05, "parting_C1–H4_Å": 1.11, "forming_H4–O5_Å": 2.37, "bonded": "C to 3 Co; O to 3 Co"}, "top": {"eV_against_the_top_on_the_structures_mesh": 0.0, "parting_C1–H4_Å": 1.48, "forming_H4–O5_Å": 1.24, "bonded": "C to 3 Co; H to 1 Co; O to 3 Co"}, "after": {"eV_against_the_top_on_the_structures_mesh": -0.66, "parting_C1–H4_Å": 3.02, "forming_H4–O5_Å": 0.97, "bonded": "C to 3 Co; H to 1 Co; O to 3 Co"}}, "at_the_top": {"bonds_to_the_slab_Å": {"C1–Co(s)": [2.03, 2.04, 2.08], "H4–Co(s)": [1.8], "O5–Co(s)": [1.9, 1.91, 2.12]}, "own_bonds_Å": {"C1–H2": 1.14, "C1–H3": 1.1, "H4–O5": 1.24}, "bader_charge_e": -1.16, "bader_charges_e": {"C1": -0.64, "H2": 0.02, "H3": 0.07, "H4": 0.39, "O5": -0.99}, "work_function_eV": {"clean": 5.21, "with_it": 5.0}, "d_band_centre_of_the_bonded_atoms_when_clean_eV": -1.39, "moment_of_the_cell_μB": {"clean": 106.89, "with_it": 106.35}, "largest_move_of_a_slab_atom_Å": 0.1, "wavenumbers_cm-1": "1541i 229 250 320 419 427 441 494 580 727 1106 1284 1395 2584 2933", "structure_Å": "C1 0.00 0.00 1.50; H2 0.95 -0.47 1.91; H3 -0.78 -0.21 2.26; H4 0.64 1.32 1.73; O5 1.43 2.20 1.36; Co(s) -1.23 -0.74 0.06; Co(s) 1.26 -0.78 0.03; Co(s) -0.05 1.43 0.06; Co(s) 2.57 1.42 0.05; Co(s) 1.24 3.61 0.08"}}, "run_times": ["a search for a fragment's poses with the learned potential PET-MAD (68 atoms): 84 s on 16 vCPUs (AMD EPYC).", "a search for a step's saddles with the learned potential PET-MAD (69 atoms): 1,000 s on 16 vCPUs (AMD EPYC).", "rev-vdW-DF2 search for a saddle and its ends in our DFT code, with the learned potential PET-MAD choosing the steps, 2 runs (69 atoms): 978 to 1,613 s each on 16 vCPUs (AMD EPYC, Intel Xeon).", "rev-vdW-DF2 relaxation of a slab in our DFT code (64 atoms): 82 s on 16 vCPUs (Intel Xeon).", "rev-vdW-DF2 single point on a slab in our DFT code, with a search for lower electronic states, 3 runs (64 to 69 atoms): 138 to 496 s each on 16 vCPUs (Intel Xeon).", "r²SCAN+rVV10 single point on a slab in our DFT code, with a search for lower electronic states, 2 runs (64 to 69 atoms): 241 to 864 s each on 16 vCPUs (AMD EPYC, Intel Xeon).", "optB88-vdW single point on a slab in our DFT code, with a search for lower electronic states, 2 runs (64 to 69 atoms): 277 to 340 s each on 16 vCPUs (Intel Xeon).", "RPBE single point on a slab in our DFT code, with a search for lower electronic states, 2 runs (64 to 69 atoms): 124 to 262 s each on 16 vCPUs (AMD EPYC).", "searches for saddles and their ends with a learned potential, and not DFT (69 atoms): 9 s on one shared H100.", "rev-vdW-DF2 force constants of an adsorbate by finite differences in our DFT code (69 atoms): 985 s on 16 vCPUs (Intel Xeon)."]}